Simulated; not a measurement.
{"material": "amorphous SiO₂/largely crystalline HfO₂ with an oxide layer of 50% U and 50% Zr", "family": "dipole layers between amorphous silica and largely crystalline hafnia", "design": {"dopant": "U", "codopant": "Zr", "share": 50}, "added_cations_1e14_per_cm2": {"U": 3.63, "Zr": 3.63}, "method": "Learned potentials made this structure. NEP89 quenched the two films, and PET-MAD relaxed them, and then, with every mass set to 25 u, melted the middle of the stack at 5000 K, held it at 3200 K for 4.5 ps, cooled it to 1400 K in 9 ps and then to 100 K, and relaxed it. r²SCAN at 500 eV (PAW, Γ point, dipole correction) then relaxed it for up to 12 steps, towards 0.12 eV/Å. Atoms tagged 0 stayed where the potentials put them, and those tagged 2 moved as one body. The undoped stacks' and crystalline oxides' values were calculated beforehand in the DFT code, with the same PAW files. A threshold shift is the vacuum step of a blank, which is the same stack with a layer of HfO₂, less this stack's.", "check_against_measurements": "This method missed its check: for six elements, differences between mean shifts were 0.32 V off, where 0.25 was allowed and predicting no change gives 0.44. That supports a large change's direction, and not its size. The other quantities are unchecked. No measured shift was compared for U. No measured shift was compared for Zr.", "limits": "There is no silicon channel, gate metal or fixed charge, and the layer was put at the interface by hand. The potentials have no explicit long-range electrostatics. PET-MAD's energies favour large dipoles more than r²SCAN's do, so it probably exaggerates differences between layers. The slab's free faces can set its gap. The melt's height is fixed by an assumed volume for each oxide, which the added thickness mostly repeats.", "note": "This is one small glass. Its step scatters from glass to glass by 0.6 to 1.2 V, depending on the layer, so only the mean of many is a prediction. A state's shares are as the DFT code divides it among the atoms, and another division would give other shares.", "zero_of_the_shifts": "The blank only adds HfO₂ to HfO₂, which should shift nothing, yet its vacuum step lies 0.26 ± 0.05 V from that of the stack with no layer, for an unknown cause. So the zero of these shifts is unsure by about that much, and those from the blank were mostly more negative than the measured ones. This layer's mean shift is negative from the blank and positive from the stack with no layer, so the calculation doesn't show which way it moves a threshold.", "threshold_shift_of_all_cells_V": {"mean": -0.184, "standard_error": 0.067, "cells": 123, "mean_from_the_stack_with_no_layer": 0.084}, "r2SCAN": {"vacuum_step_hafnia_less_silica_eV": -2.341, "slab_gap_eV": 1.465, "highest_filled_state_shares": {"O": 0.76, "Si": 0.02, "Hf": 0.0, "Zr": 0.0, "U": 0.21}, "lowest_empty_state_shares": {"O": 0.12, "Si": 0.0, "Hf": 0.0, "Zr": 0.0, "U": 0.87}, "threshold_shift_V": 0.484, "largest_force_left_eV_per_angstrom": 0.089, "dopants": {"U": {"effective_coordination_number": 4.09, "oxygen_bond_angstrom": 2.007, "share_of_its_oxygens_on_Si": 0.16, "share_of_its_oxygens_on_Hf": 0.53}, "Zr": {"effective_coordination_number": 5.69, "oxygen_bond_angstrom": 2.08, "share_of_its_oxygens_on_Si": 0.15, "share_of_its_oxygens_on_Hf": 0.75}}, "Si_O_Si_bridges": 45, "oxygens_on_one_Si": 6, "O_O_bonds": 0}, "structure_from_the_learned_potentials": {"cell_angstrom": [10.5, 10.5, 30.0], "elements": "O O Si O Si O O O O O Si Si O O O O O O O Si O O Si O O O O O Si O O O O Si O Si O Si O O Si O O O Si O O O Si O Si Si Si Si Si O O O O O O O O O Si Si Si Si O Si O Si Hf O O O Hf Hf O O O O O O Hf Hf O O O O O O O O O O O O O O O Hf Hf O O Hf Hf O O Hf Hf O O O Hf O O Hf Hf Hf O Hf O O O O O Hf O O Hf Hf O Hf O O O O Hf Hf O O Hf Hf Zr U O O O O O Zr U O Zr O O O O O O Zr O O O O U O U O O O", "tags": "0001001101111000001110110011010100000101011001001011111111001111100000001122122121212221211112212222221121111222212211221121211222112111121211121111111111111111111111111111", "positions_angstrom": [[3.497, 2.172, 6.312], [4.709, 10.22, 8.639], [0.591, 2.062, 8.674], [7.45, 2.564, 9.399], [2.102, 1.363, 6.322], [1.678, 7.81, 5.214], [0.855, 2.214, 10.245], [5.474, 5.434, 12.917], [9.574, 1.588, 8.33], [8.756, 0.514, 10.544], [6.824, 3.999, 9.789], [9.235, 5.266, 11.448], [5.513, 3.906, 10.729], [1.025, 2.388, 5.657], [9.637, 4.157, 6.405], [4.038, 8.484, 5.866], [7.383, 0.137, 8.281], [5.687, 0.768, 6.472], [4.686, 8.573, 10.814], [4.622, 4.917, 11.662], [10.196, 5.95, 10.309], [10.448, 8.305, 8.947], [4.558, 1.024, 9.631], [7.926, 4.769, 10.653], [1.365, 6.654, 7.595], [8.922, 6.267, 8.026], [8.243, 7.698, 10.164], [2.345, 7.849, 9.857], [2.509, 8.99, 5.972], [9.289, 9.026, 12.201], [2.26, 10.498, 5.447], [3.121, 0.952, 10.34], [4.19, 7.248, 8.243], [8.236, 1.189, 9.149], [9.948, 6.637, 5.679], [6.011, 10.142, 7.613], [7.526, 5.428, 5.985], [3.92, 7.46, 9.881], [5.747, 3.474, 6.387], [9.75, 0.983, 12.968], [4.978, 2.168, 6.926], [8.811, 6.473, 12.451], [9.752, 4.036, 12.344], [4.911, 2.234, 8.57], [9.001, 5.64, 6.534], [6.795, 8.135, 12.288], [5.216, 6.1, 6.347], [1.629, 1.094, 7.871], [1.762, 1.225, 11.161], [0.963, 3.523, 8.034], [5.302, 8.731, 12.338], [9.464, 7.048, 9.321], [5.718, 1.287, 12.459], [3.148, 2.893, 13.242], [8.265, 7.851, 11.795], [4.14, 6.054, 10.614], [2.719, 9.894, 15.335], [3.293, 4.143, 12.21], [6.573, 4.87, 8.44], [2.074, 9.091, 7.525], [6.224, 4.172, 15.357], [5.626, 1.161, 10.828], [0.845, 10.39, 11.269], [4.572, 2.133, 13.206], [9.772, 10.467, 11.705], [6.244, 4.941, 6.833], [4.938, 7.596, 6.875], [1.471, 7.997, 8.52], [6.199, 8.6, 7.147], [1.042, 6.544, 5.996], [1.518, 5.007, 5.712], [0.704, 3.779, 6.432], [9.952, 3.716, 20.68], [4.33, 5.596, 17.271], [6.314, 6.383, 22.971], [9.814, 3.86, 22.781], [6.249, 3.592, 20.704], [8.063, 5.268, 23.263], [8.059, 9.147, 24.716], [8.05, 10.234, 21.098], [6.313, 3.858, 22.779], [4.496, 5.063, 21.058], [2.813, 6.382, 22.972], [10.053, 5.08, 19.045], [4.563, 5.268, 23.263], [1.062, 0.02, 23.248], [8.066, 6.708, 24.783], [8.144, 5.036, 21.011], [9.812, 1.139, 22.963], [1.1, 7.714, 20.301], [9.701, 10.215, 19.124], [4.943, 8.44, 16.336], [2.649, 5.216, 19.13], [4.56, 9.148, 24.72], [4.563, 6.707, 24.786], [6.517, 10.13, 18.968], [6.31, 9.111, 22.767], [4.561, 3.894, 24.732], [9.813, 6.385, 22.961], [4.561, 1.452, 24.777], [9.813, 9.114, 22.765], [6.314, 7.857, 24.353], [4.618, 6.237, 19.259], [8.117, 2.537, 20.898], [2.813, 9.108, 22.766], [7.987, 6.128, 19.295], [1.197, 1.38, 18.796], [1.218, 2.603, 17.165], [8.095, 7.675, 20.789], [1.062, 5.268, 23.261], [9.813, 7.856, 24.348], [1.064, 3.894, 24.733], [1.062, 1.451, 24.779], [1.088, 5.116, 16.89], [2.813, 7.857, 24.354], [2.812, 1.135, 22.961], [3.108, 7.902, 18.57], [6.347, 8.793, 20.567], [9.813, 2.601, 24.361], [6.312, 2.601, 24.359], [8.083, 4.453, 17.539], [9.825, 8.866, 20.683], [8.061, 3.894, 24.735], [9.553, 7.564, 18.706], [2.811, 3.858, 22.778], [4.632, 10.27, 21.017], [6.37, 7.409, 18.956], [4.561, 0.019, 23.247], [1.058, 6.707, 24.783], [6.312, 1.135, 22.965], [6.268, 9.87, 16.822], [2.756, 3.753, 20.664], [8.062, 1.452, 24.781], [1.041, 6.508, 18.621], [0.995, 10.079, 21.203], [6.882, 6.949, 15.031], [1.055, 4.937, 21.212], [1.061, 9.147, 24.719], [9.924, 9.107, 17.393], [8.062, 0.022, 23.248], [6.231, 4.961, 19.249], [6.264, 2.211, 19.137], [2.741, 8.961, 20.65], [2.812, 2.601, 24.357], [8.896, 2.636, 13.43], [5.18, 6.446, 14.829], [9.07, 3.105, 15.404], [7.997, 1.544, 17.396], [0.999, 7.812, 17.036], [0.973, 10.411, 17.305], [6.249, 1.036, 15.703], [4.517, 1.081, 19.418], [2.968, 4.064, 16.746], [2.717, 3.298, 14.76], [9.982, 3.756, 17.192], [9.805, 2.449, 18.906], [3.443, 5.836, 14.918], [4.462, 7.949, 13.45], [1.095, 2.449, 20.65], [4.437, 0.154, 17.535], [4.506, 7.766, 20.696], [8.077, 1.13, 19.48], [4.502, 2.964, 16.888], [2.034, 1.888, 12.6], [2.976, 2.478, 18.957], [2.651, 10.432, 19.284], [2.922, 9.172, 16.949], [7.108, 2.02, 12.897], [6.876, 2.85, 16.465], [5.506, 10.246, 12.887], [4.504, 2.538, 20.952], [8.18, 9.283, 16.573]]}, "structure_after_r2SCAN": {"cell_angstrom": [10.5, 10.5, 30.0], "elements": "O O Si O Si O O O O O Si Si O O O O O O O Si O O Si O O O O O Si O O O O Si O Si O Si O O Si O O O Si O O O Si O Si Si Si Si Si O O O O O O O O O Si Si Si Si O Si O Si Hf O O O Hf Hf O O O O O O Hf Hf O O O O O O O O O O O O O O O Hf Hf O O Hf Hf O O Hf Hf O O O Hf O O Hf Hf Hf O Hf O O O O O Hf O O Hf Hf O Hf O O O O Hf Hf O O Hf Hf Zr U O O O O O Zr U O Zr O O O O O O Zr O O O O U O U O O O", "tags": "0001001101111000001110110011010100000101011001001011111111001111100000001122122121212221211112212222221121111222212211221121211222112111121211121111111111111111111111111111", "positions_angstrom": [[3.497, 2.172, 6.312], [4.709, 10.22, 8.639], [0.591, 2.062, 8.674], [7.457, 2.559, 9.418], [2.102, 1.363, 6.322], [1.678, 7.81, 5.214], [0.842, 2.163, 10.249], [5.277, 5.322, 12.856], [9.574, 1.588, 8.33], [8.723, 0.498, 10.552], [6.815, 3.991, 9.778], [9.253, 5.227, 11.42], [5.481, 3.855, 10.674], [1.025, 2.388, 5.657], [9.637, 4.157, 6.405], [4.038, 8.484, 5.866], [7.383, 0.137, 8.281], [5.687, 0.768, 6.472], [4.726, 8.467, 10.768], [4.501, 4.807, 11.554], [10.193, 5.922, 10.279], [10.448, 8.305, 8.947], [4.542, 1.015, 9.606], [7.892, 4.745, 10.698], [1.365, 6.654, 7.595], [8.922, 6.267, 8.026], [8.238, 7.66, 10.176], [2.334, 7.849, 9.861], [2.509, 8.99, 5.972], [9.228, 8.982, 12.222], [2.26, 10.498, 5.447], [3.102, 0.894, 10.302], [4.19, 7.248, 8.243], [8.236, 1.189, 9.149], [9.948, 6.637, 5.679], [6.011, 10.142, 7.613], [7.526, 5.428, 5.985], [3.89, 7.403, 9.856], [5.747, 3.474, 6.387], [9.781, 0.9, 12.935], [4.978, 2.168, 6.926], [8.85, 6.418, 12.452], [9.795, 3.974, 12.271], [4.911, 2.234, 8.57], [9.001, 5.64, 6.534], [6.769, 7.992, 12.321], [5.216, 6.1, 6.347], [1.629, 1.094, 7.871], [1.721, 1.094, 11.089], [0.963, 3.523, 8.034], [5.284, 8.61, 12.3], [9.468, 7.044, 9.312], [5.664, 1.171, 12.426], [3.065, 2.739, 13.093], [8.245, 7.776, 11.805], [4.019, 5.966, 10.548], [2.437, 9.564, 15.002], [3.187, 3.961, 12.038], [6.573, 4.87, 8.44], [2.074, 9.091, 7.525], [5.986, 4.022, 15.154], [5.608, 1.104, 10.805], [0.791, 10.268, 11.153], [4.505, 2.029, 13.14], [9.747, 10.387, 11.664], [6.244, 4.941, 6.833], [4.938, 7.596, 6.875], [1.471, 7.997, 8.52], [6.199, 8.6, 7.147], [1.042, 6.544, 5.996], [1.518, 5.007, 5.712], [0.704, 3.779, 6.432], [9.645, 3.497, 20.36], [4.152, 5.408, 17.038], [6.007, 6.121, 22.654], [9.507, 3.598, 22.464], [5.964, 3.364, 20.388], [7.757, 5.005, 22.946], [7.753, 8.884, 24.4], [7.741, 10.005, 20.772], [6.007, 3.596, 22.462], [4.17, 4.822, 20.757], [2.507, 6.12, 22.655], [9.759, 4.913, 18.751], [4.256, 5.006, 22.946], [0.755, -0.242, 22.932], [7.76, 6.446, 24.466], [7.862, 4.804, 20.714], [9.506, 0.877, 22.646], [0.761, 7.472, 20.058], [9.43, 10.023, 18.794], [4.619, 8.279, 16.184], [2.363, 4.971, 18.799], [4.254, 8.885, 24.404], [4.257, 6.445, 24.469], [6.186, 9.929, 18.662], [6.004, 8.849, 22.45], [4.255, 3.632, 24.415], [9.507, 6.123, 22.644], [4.254, 1.19, 24.46], [9.507, 8.852, 22.448], [6.007, 7.595, 24.036], [4.316, 6.047, 19.015], [7.815, 2.306, 20.579], [2.507, 8.846, 22.45], [7.696, 5.935, 19.021], [0.875, 1.181, 18.477], [0.931, 2.469, 16.897], [7.809, 7.451, 20.487], [0.756, 5.006, 22.945], [9.507, 7.593, 24.031], [0.757, 3.632, 24.417], [0.756, 1.189, 24.463], [0.838, 4.987, 16.604], [2.507, 7.595, 24.037], [2.506, 0.872, 22.644], [2.736, 7.617, 18.361], [6.047, 8.579, 20.267], [9.507, 2.339, 24.044], [6.006, 2.338, 24.042], [7.767, 4.166, 17.307], [9.534, 8.649, 20.357], [7.755, 3.631, 24.418], [9.268, 7.396, 18.375], [2.505, 3.596, 22.461], [4.31, 10.04, 20.696], [6.068, 7.217, 18.682], [4.255, -0.244, 22.93], [0.752, 6.444, 24.466], [6.006, 0.873, 22.648], [5.991, 9.725, 16.53], [2.453, 3.51, 20.354], [7.756, 1.19, 24.464], [0.782, 6.363, 18.313], [0.702, 9.858, 20.871], [6.622, 6.78, 15.009], [0.762, 4.689, 20.893], [0.755, 8.884, 24.402], [9.619, 8.937, 17.045], [7.756, -0.241, 22.931], [5.95, 4.787, 19.003], [5.964, 2.013, 18.81], [2.435, 8.713, 20.325], [2.506, 2.338, 24.04], [8.853, 2.542, 13.25], [4.92, 6.291, 14.748], [8.834, 2.954, 15.219], [7.662, 1.229, 17.09], [0.728, 7.676, 16.732], [0.676, 10.26, 16.934], [5.902, 0.9, 15.408], [4.214, 0.876, 19.114], [2.719, 3.943, 16.508], [2.561, 3.159, 14.587], [9.737, 3.631, 16.932], [9.495, 2.241, 18.585], [3.139, 5.692, 14.802], [4.374, 7.849, 13.371], [0.782, 2.216, 20.333], [4.119, 0.034, 17.186], [4.219, 7.547, 20.45], [7.775, 0.903, 19.162], [4.226, 2.815, 16.662], [1.975, 1.676, 12.56], [2.673, 2.241, 18.663], [2.349, 10.17, 18.915], [2.617, 9.045, 16.696], [7.047, 1.904, 12.87], [6.589, 2.646, 16.212], [5.478, 10.128, 12.845], [4.217, 2.3, 20.644], [7.871, 9.093, 16.243]]}, "run_times": ["melt and quench of 2 cells with the learned potential PET-MAD, 64 runs (172 atoms): 4,223 to 6,069 s each on 4 vCPUs (AMD EPYC).", "r²SCAN relaxation, 127 runs (172 atoms): 439 to 5,403 s each on 16 vCPUs (AMD EPYC, Intel Xeon).", "HSE06 single point, 4 runs (172 atoms): 706 to 1,193 s each on 16 vCPUs (AMD EPYC, Intel Xeon)."]}